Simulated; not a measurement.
{"conductor": "NiAl (CsCl type)", "boundary": "Σ5 (210)[001] symmetric tilt boundary", "disorientation_deg": 36.9, "guest": "Ti in place of Ni", "series": ["The resistance that guests add to the Σ5 (210)[001] symmetric tilt boundary of NiAl (CsCl type)", "The resistance that Ti adds to conductors' grain boundaries"], "method": "Landauer transmission at zero bias between two semi-infinite perfect crystals, from plane-wave PAW DFT in our DFT code, in r²SCAN, PBEsol and LAK (the meta-GGA of Lebeda, Aschebrock and Kümmel), all on one structure. The junction's potential comes from a slab of 78 atoms, with about 15 Å or more of each crystal, k-points that span 38 Å or more, a Gaussian smearing of 0.1 eV and no search for lower electronic states. Each crystal's potential comes from a bulk run of its own. The plane waves fade out smoothly around 480 eV in r²SCAN, 360 eV in PBEsol and 570 eV in LAK. The conductance per area, G, is averaged over the electrons' energies at 300 K, with the atoms at rest, and is summed over 1,066 inequivalent k-points in r²SCAN, which the program refined. With G₁ and G₂ the perfect crystals' ballistic conductances, the specific resistance is 1/G − (1/G₁ + 1/G₂)/2, a formula that takes the arriving electrons' directions to be randomised. 1 fΩ m² is 10⁻¹⁵ Ω m². Those sizes and methods are of the cell with 5.45 guests per nm². The clean boundary has the same cutoffs, in its own repeat.", "structure_found_by": "The clean boundary is flat, ordered and at 0 K. 932 trials on interatomic potentials, ranked by the learned potential PET-MAD, proposed its forms, at the crystal's own composition. r²SCAN relaxed the best in a periodic bicrystal, whose boundaries are about 14 Å apart, and this is the lowest that ended soundly, or the simplest that ties with it. It was then set between two perfect crystals at r²SCAN's lattice, which were held at the offset of that bicrystal's grains, and r²SCAN relaxed the 21 Å between them again, in a slab with about 7 Å or more of each. At 1.36 guests per nm², a learned potential proposed the guest's sites, r²SCAN relaxed 5 of them, and the lowest sound one was taken. Each denser cell starts from that site in a smaller repeat, with no new search, so it needn't be the lowest form at its coverage, and whether it would form wasn't calculated. Every cell was relaxed as a bicrystal with guests at one of its two boundaries, whose grains could part and slide, and then between perfect crystals as the clean one was. The guests are an ordered array, and not a random one. The dilute guest had no moment over 0.1 μB, so no cell has spin.", "tests": "On 15 ordered grain boundaries in 11 conductors, 25 Å of each crystal in the slab changed the resistance by at most 0.5%. Relaxing a region about 10 Å thicker around each of those boundaries changed its resistance by at most 2%. As a second code, SIESTA with TBtrans repeated 200 of our smaller ordered boundaries in PBEsol, on the same structures and by the same formula. Of those, 95 had a guest, and 183 were drawn at random. It gave no result on 2 more. Our DFT code's whole resistance differed from SIESTA's by a median 1.3%, and by at most 20%. In seven null tests, in which the guest was the host's own atom in a shaken supercell, the resistance came within 1.5% of the clean boundary's, and our margin for a real change is twice that. Without the refined run, what the guests add in the main method moved by a median 0.2% of the clean boundary's resistance, and by at most 3%, in 51 cells of 19 cases. A null test at copper's coherent twin was then 3.6% off, so without that run the margin is 7% at a boundary that reflects under a tenth.", "lab_check": "We found no usable measurement of what a known amount of an impurity adds to a boundary's resistance. On elemental metals' clean boundaries this method missed its lab check, as in earlier studies, since real polycrystals resisted up to several times as much.", "the_dilute_site": {"about": "In r²SCAN, PBEsol and RPBE, on r²SCAN's structures, scaled to each method's lattice, at a fixed length and at 0 K. A negative energy favours the boundary over the guest's lowest such site in the bulk. In 20 tests, twice the area moved such an energy by about 0.04 eV on average (3 to 6% of the mean size), and by 0.2 eV at most. The lab check above isn't of these energies.", "sort": "in place of Ni", "distance_from_the_boundary's_plane_A": 0.26, "segregation_energy_eV": {"r²SCAN": -1.09, "PBEsol": -1.01, "RPBE": -0.92}}, "by_coverage": [{"guests_per_nm2": 1.36, "guests'_spacing_along_their_rows_and_between_those_A": [8.6, 8.6], "doubts": ["Some of these results are doubtful; see the notes after them."], "results": {"r²SCAN": {"specific_resistance_fOhm_m2": 1.17, "conductance_per_fOhm_m2": 0.4654, "perfect_crystal's_ballistic_conductance_per_fOhm_m2": 1.02, "percent_of_channels_reflected": 54.3, "program's_estimate_of_the_k_sum's_error_in_the_conductance_percent": 0.8}, "PBEsol": {"specific_resistance_fOhm_m2": 1.12, "conductance_per_fOhm_m2": 0.477, "perfect_crystal's_ballistic_conductance_per_fOhm_m2": 1.02, "percent_of_channels_reflected": 53.4, "program's_estimate_of_the_k_sum's_error_in_the_conductance_percent": 0.8}, "LAK": {"specific_resistance_fOhm_m2": 1.21, "conductance_per_fOhm_m2": 0.4545, "perfect_crystal's_ballistic_conductance_per_fOhm_m2": 1.01, "percent_of_channels_reflected": 55.2, "program's_estimate_of_the_k_sum's_error_in_the_conductance_percent": 0.8}}, "clean_boundary's_specific_resistance_fOhm_m2": {"r²SCAN": 0.817, "PBEsol": 0.783, "LAK": 0.851}, "added_resistance_fOhm_m2": {"r²SCAN": 0.349, "PBEsol": 0.336, "LAK": 0.363}, "added_as_percent_of_the_clean": {"r²SCAN": 43, "PBEsol": 43, "LAK": 43}, "agreement": "All 3 methods with a value have it raise the resistance, by 43%.", "in_r²SCAN": {"guest's_neighbours_within_1.25_times_its_shortest_bonds_A": {"Ni": [2.38, 2.38, 2.64, 2.73, 2.73, 2.96], "Al": [2.61, 2.61, 2.62, 2.78, 2.78, 2.84]}, "widening_over_the_clean_boundary_A": 0.11, "grains'_slide_from_the_start_A": 0.07, "largest_change_in_a_distance_under_3.5_A_from_the_start_A": 0.03, "guest's_Bader_charge_e": "left out, as the program doubted its basins"}, "notes_on_the_results": {"doubts": ["In r²SCAN and PBEsol and LAK this cell or the clean one lacks the second, refined self-consistent run, so their difference is less sure."]}}, {"guests_per_nm2": 2.73, "guests'_spacing_along_their_rows_and_between_those_A": [5.7, 6.4], "doubts": ["Some of these results are doubtful; see the notes after them."], "results": {"r²SCAN": {"specific_resistance_fOhm_m2": 1.42, "conductance_per_fOhm_m2": 0.4155, "perfect_crystal's_ballistic_conductance_per_fOhm_m2": 1.02, "percent_of_channels_reflected": 59.2, "program's_estimate_of_the_k_sum's_error_in_the_conductance_percent": 0.8}, "PBEsol": {"specific_resistance_fOhm_m2": 1.37, "conductance_per_fOhm_m2": 0.4259, "perfect_crystal's_ballistic_conductance_per_fOhm_m2": 1.02, "percent_of_channels_reflected": 58.3, "program's_estimate_of_the_k_sum's_error_in_the_conductance_percent": 0.8}, "LAK": {"specific_resistance_fOhm_m2": 1.49, "conductance_per_fOhm_m2": 0.4041, "perfect_crystal's_ballistic_conductance_per_fOhm_m2": 1.01, "percent_of_channels_reflected": 60.1, "program's_estimate_of_the_k_sum's_error_in_the_conductance_percent": 0.8}}, "clean_boundary's_specific_resistance_fOhm_m2": {"r²SCAN": 0.817, "PBEsol": 0.783, "LAK": 0.851}, "added_resistance_fOhm_m2": {"r²SCAN": 0.607, "PBEsol": 0.587, "LAK": 0.637}, "added_as_percent_of_the_clean": {"r²SCAN": 74, "PBEsol": 75, "LAK": 75}, "agreement": "All 3 methods with a value have it raise the resistance, by 74% to 75%.", "in_r²SCAN": {"guest's_neighbours_within_1.25_times_its_shortest_bonds_A": {"Ni": [2.39, 2.4, 2.58, 2.88, 2.89], "Al": [2.61, 2.62, 2.62, 2.79, 2.79, 2.83]}, "widening_over_the_clean_boundary_A": 0.24, "grains'_slide_from_the_start_A": 0.25, "largest_change_in_a_distance_under_3.5_A_from_the_start_A": 0.42, "guest's_Bader_charge_e": "left out, as the program doubted its basins"}, "notes_on_the_results": {"doubts": ["In r²SCAN and PBEsol and LAK this cell or the clean one lacks the second, refined self-consistent run, so their difference is less sure."]}}, {"guests_per_nm2": 5.45, "guests'_spacing_along_their_rows_and_between_those_A": [2.9, 6.4], "doubts": ["Some of these results are doubtful; see the notes after them."], "results": {"r²SCAN": {"specific_resistance_fOhm_m2": 1.05, "conductance_per_fOhm_m2": 0.4909, "perfect_crystal's_ballistic_conductance_per_fOhm_m2": 1.02, "percent_of_channels_reflected": 51.7, "program's_estimate_of_the_k_sum's_error_in_the_conductance_percent": 0.8}, "PBEsol": {"specific_resistance_fOhm_m2": 0.988, "conductance_per_fOhm_m2": 0.5083, "perfect_crystal's_ballistic_conductance_per_fOhm_m2": 1.02, "percent_of_channels_reflected": 50.2, "program's_estimate_of_the_k_sum's_error_in_the_conductance_percent": 0.7}, "LAK": {"specific_resistance_fOhm_m2": 1.09, "conductance_per_fOhm_m2": 0.4816, "perfect_crystal's_ballistic_conductance_per_fOhm_m2": 1.01, "percent_of_channels_reflected": 52.5, "program's_estimate_of_the_k_sum's_error_in_the_conductance_percent": 0.7}}, "clean_boundary's_specific_resistance_fOhm_m2": {"r²SCAN": 0.817, "PBEsol": 0.783, "LAK": 0.851}, "added_resistance_fOhm_m2": {"r²SCAN": 0.236, "PBEsol": 0.205, "LAK": 0.239}, "added_as_percent_of_the_clean": {"r²SCAN": 29, "PBEsol": 26, "LAK": 28}, "agreement": "All 3 methods with a value have it raise the resistance, by 26% to 29%.", "in_r²SCAN": {"guest's_neighbours_within_1.25_times_its_shortest_bonds_A": {"Ni": [2.54, 2.57, 2.59], "Al": [2.71, 2.71, 2.8, 2.83, 2.83, 2.88], "Ti": [2.86, 2.86]}, "widening_over_the_clean_boundary_A": 0.6, "grains'_slide_from_the_start_A": 0.63, "largest_change_in_a_distance_under_3.5_A_from_the_start_A": 0.59, "guest's_Bader_charge_e": 1.0}, "notes_on_the_results": {"doubts": ["From its start at the searched site the grains slid by 0.6 Å, and neighbours' distances changed by up to 0.6 Å. So the boundary has changed its form, and the added resistance includes that.", "In r²SCAN and PBEsol and LAK this cell or the clean one lacks the second, refined self-consistent run, so their difference is less sure."]}}], "the_boundary": {"about": "In r²SCAN, for the clean boundary in the periodic bicrystal. A bond joins unlike atoms within 3.1 Å. An atom is disturbed if its neighbours lie, as a root mean square, over a tenth of the shortest bond from their places in either grain.", "lattice_constants_A": [2.864, 2.864, 2.864], "energy_J_m2": 1.189, "excess_volume_A3_per_A2": 0.34, "repeat's_area_A2": 18.3, "the_boundary's_plane_is": "no mirror or glide plane", "disturbed_atoms_per_nm2": 43.6, "net_bonds_missing_per_nm2": 27.3, "shortest_distances_A": {"bicrystal": {"Al–Al": 2.8, "Al–Ni": 2.37, "Ni–Ni": 2.48}, "bulk": {"Al–Al": 2.86, "Al–Ni": 2.48, "Ni–Ni": 2.86}}}, "structure_at_5.45_guests_per_nm2": {"guest's_place_among_the_atoms_between_counted_from_0": 15, "repeat_in_the_plane_A": [[2.8638, 0.0, 0.0], [0.0, 6.4036, 0.0]], "lower_crystal": {"fills_the_heights_below_A": 4.26, "vectors_A": [[2.8638, 0.0, 0.0], [0.0, 6.4036, 0.0], [0.0, -2.5614, 1.2807]], "atoms_A": [["Ni", -0.717, 4.887, 5.221], ["Al", 0.715, 4.247, 7.142]]}, "atoms_between_A": [["Al", 0.715, 2.971, 4.583], ["Ni", 2.147, 4.894, 5.229], ["Al", 0.715, 0.413, 5.862], ["Ni", 2.147, 2.34, 6.501], ["Al", 0.715, 4.251, 7.156], ["Ni", 2.147, 6.172, 7.779], ["Al", 0.715, 1.702, 8.41], ["Ni", 2.147, 3.615, 9.102], ["Al", 0.715, 5.531, 9.702], ["Ni", 2.147, 1.07, 10.299], ["Al", 0.715, 2.968, 11.054], ["Ni", 2.147, 4.874, 11.639], ["Al", 0.715, 0.429, 12.174], ["Ni", 2.145, 2.36, 13.086], ["Al", 0.714, 4.343, 13.624], ["Ti", 2.146, 0.226, 14.464], ["Al", 2.126, 2.748, 15.69], ["Ni", 0.696, 0.839, 16.524], ["Al", 2.124, 5.285, 17.006], ["Ni", 0.694, 3.356, 17.654], ["Al", 2.126, 1.463, 18.395], ["Ni", 0.694, 5.92, 18.963], ["Al", 2.126, 4.029, 19.604], ["Ni", 0.694, 2.135, 20.273], ["Al", 2.126, 0.188, 20.897], ["Ni", 0.694, 4.679, 21.529], ["Al", 2.126, 2.754, 22.191], ["Ni", 0.694, 0.821, 22.82], ["Al", 2.126, 5.305, 23.461], ["Ni", 0.694, 3.38, 24.113], ["Al", 2.126, 1.458, 24.741], ["Ni", 0.694, 5.941, 25.393]], "upper_crystal": {"fills_the_heights_above_A": 25.705, "vectors_A": [[-2.8638, 0.0, 0.0], [0.0, -6.4036, 0.0], [0.0, 2.5614, 1.2807]], "atoms_A": [["Ni", 3.558, 2.101, 20.262], ["Al", 2.126, 2.742, 22.183]]}}, "run_times": ["r²SCAN relaxation between two leads, in our DFT code (54 atoms): 8 s on one H200.", "r²SCAN relaxation of a bicrystal and its third vector, in our DFT code, 2 runs (88 to 176 atoms): 15 to 18 s each on one H100.", "r²SCAN relaxation of a bicrystal and its third vector, in our DFT code, 2 runs (88 to 176 atoms): 36 to 45 s each on 32 vCPUs (AMD EPYC, Intel Xeon).", "r²SCAN relaxation between two leads, in our DFT code, 3 runs (54 to 216 atoms): 12 to 31 s each on one H100.", "r²SCAN transmission in our DFT code (312 atoms): 245 s on one H100.", "PBEsol transmission in our DFT code (312 atoms): 188 s on one H100.", "LAK transmission in our DFT code, 2 runs (78 to 312 atoms): 55 to 293 s each on one H100.", "r²SCAN transmission in our DFT code, 3 runs (78 to 156 atoms): 603 to 1,611 s each on 32 vCPUs (AMD EPYC, AMD EPYC 9755).", "PBEsol transmission in our DFT code, 3 runs (78 to 156 atoms): 381 to 978 s each on 32 vCPUs (AMD EPYC, Intel Xeon).", "LAK transmission in our DFT code, 2 runs (78 to 156 atoms): 850 to 1,940 s each on 32 vCPUs (AMD EPYC 9755, Intel Xeon).", "r²SCAN relaxation of a bicrystal and its third vector, in our DFT code, 2 runs (44 atoms): 28 to 87 s each on 16 vCPUs (AMD EPYC 9755, Intel Xeon 6975P-C)."]}